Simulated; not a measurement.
{"formula": "Mn2(HPO3)F2", "space_group": "Pnma", "property": "magnetic ordering temperature, exchange couplings and magnons", "method": {"name": "r²SCAN+U (U = 1.7 eV on Mn) fit to collinear orders' energies, with a classical Monte Carlo", "program": "The DFT code and UppASD 6.0.2", "known_error": "On oxides and fluorides with a U it was mostly too low, and came within a quarter of the measured ordering temperature for 7 of 9 in our first test but only 1 of 11 in a second, where it gave 0.1 to 2 times the measured one, and it was far too high for a ferromagnetic iodide."}, "notes": ["The couplings are from the energies of collinear orders, with the relaxed crystal held. 23 runs were made, in cells of up to 72 atoms. The k-meshes have 12 to 24 points.", "The magnons are from linear spin-wave theory without anisotropy.", "The Curie–Weiss temperature is much rougher than an ordering temperature, and can have the wrong sign where couplings compete.", "A coupling's neighbours are the number of such pairs that an atom of its first site has, on average.", "With the same couplings, quantum spins S would have mean-field and Curie–Weiss temperatures (S + 1)/S times as large as these classical ones.", "With a U the couplings and magnons may still be too strong. Classical spins order too low, which can hide that in the temperature.", "The remaining notes are on the crystal's structure and ground state.", "In our tests on oxides of divalent Mn or Ni, the gap in r²SCAN with a U was mostly too narrow, by up to 1.8 eV.", "r²SCAN+U can choose the wrong magnetic order, or give one to a crystal that really has none."], "values": {"neel_temperature_K": 25, "mean_field_temperature_K": 39, "curie_weiss_temperature_K": -41, "model_keeps_the_order": true, "magnon_bandwidth_meV": 4.4, "fastest_magnon_speed_km_per_s": 1.4, "mean_spins_with_what_they_induce_μB": {"Mn": 5.0}, "chief_couplings": [{"pair": "Mn–Mn", "distance_Å": 3.38, "neighbours": 1, "spins": "parallel", "J_meV": 0.6}, {"pair": "Mn–Mn", "distance_Å": 3.38, "neighbours": 1, "spins": "parallel", "J_meV": -0.34}, {"pair": "Mn–Mn", "distance_Å": 3.79, "neighbours": 2, "spins": "opposed", "J_meV": -1.44}, {"pair": "Mn–Mn", "distance_Å": 3.82, "neighbours": 2, "spins": "opposed", "J_meV": -2.27}, {"pair": "Mn–Mn", "distance_Å": 3.86, "neighbours": 1, "spins": "opposed", "J_meV": -2.57}, {"pair": "Mn–Mn", "distance_Å": 5.41, "neighbours": 2, "spins": "parallel", "J_meV": -0.13}, {"pair": "Mn–Mn", "distance_Å": 5.53, "neighbours": 2, "spins": "parallel", "J_meV": 0.02}, {"pair": "Mn–Mn", "distance_Å": 6.0, "neighbours": 2, "spins": "opposed", "J_meV": 0.08}, {"pair": "Mn–Mn", "distance_Å": 6.09, "neighbours": 2, "spins": "opposed", "J_meV": 0.02}, {"pair": "Mn–Mn", "distance_Å": 6.26, "neighbours": 2, "spins": "parallel", "J_meV": -0.08}, {"pair": "Mn–Mn", "distance_Å": 6.26, "neighbours": 2, "spins": "parallel", "J_meV": -0.02}, {"pair": "Mn–Mn", "distance_Å": 6.38, "neighbours": 1, "spins": "opposed", "J_meV": -0.39}, {"pair": "Mn–Mn", "distance_Å": 6.7, "neighbours": 2, "spins": "opposed", "J_meV": -0.03}, {"pair": "Mn–Mn", "distance_Å": 6.81, "neighbours": 1, "spins": "parallel", "J_meV": -0.07}]}, "structure": {"cell": {"a": 7.586, "b": 10.234, "c": 5.53}, "sites": [["Mn", "8d", 0.0978, 0.0616, 0.2508], ["H", "4c", 0.2632, 0.25, 0.6865], ["P", "4c", 0.3356, 0.25, 0.9179], ["O", "4c", 0.1819, 0.25, 0.1012], ["O", "8d", 0.0518, 0.6265, 0.4419], ["F", "8d", 0.1547, 0.5453, 0.9277]], "relaxed_in": "r²SCAN+U (U = 1.7 eV on Mn)", "starting_structure": "a measured one from the Crystallography Open Database"}, "ground_state": {"method": "r²SCAN+U", "program": "dft", "energy_above_hull_meV_per_atom": 0, "magnetic_order": "antiferromagnetic"}, "notes_on_the_results": {"notes": ["They are fitted to E = −Σ J e·e over pairs of unit vectors, so a positive J favours parallel spins. There are 16 couplings, out to 6.8 Å, which take in those of longer bonds. Of the couplings, 2 are too small to tell from none, and taken as none. The fit has no separate term for 2 bonds within that reach, the shortest at 6.71 Å, so their couplings are either missing or taken in by others. The fit misses the energies by 0.01 meV per spin, where those energies span 10 meV per spin.", "All of one atom's couplings add up to: Mn +10.0 meV. In such a sum each counts as positive where it favours this order. In the model, parallel spins lie 10 meV per spin above this order, with the structure held.", "In the model this order is stable against every small turn, so no spiral, canting or other order lies lower."]}, "run_times": {"this_property": ["r²SCAN+U single point, 18 runs (spin-polarised): from 10 s (36 atoms, 24 k-points) to 30 s (72 atoms, 12 k-points) on 16 vCPUs, summing to 5.7 min.", "r²SCAN+U single point, 5 runs (36 atoms, 24 k-points, spin-polarised): 40 to 51 s each on 4 vCPUs (AMD EPYC), summing to 3.8 min.", "UppASD, classical Heisenberg Monte Carlo temperature scan with the model's ground state and spin waves (8 spins and 92 couplings per cell, supercells of some thousands of spins): 22 s on 16 vCPUs (AMD EPYC).", "Together these used 1.9 vCPU-hours."]}}